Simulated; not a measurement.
{"formula": "C20H26MnN4O12S2", "space_group": "P-1", "property": "magnetic ordering temperature, exchange couplings and magnons", "method": {"name": "r²SCAN+rVV10 fit to collinear orders' energies, with a classical Monte Carlo", "program": "The DFT code and UppASD 6.0.2", "known_error": "On insulators in our tests, it came within a quarter of the measured ordering temperature for 8 of 17, and was mostly too high."}, "notes": ["These values belong to the calculated collinear order, which may well not be the real one, and another order would have others.", "The couplings are from the energies of collinear orders, with the relaxed crystal held. 12 runs were made, in cells of up to 130 atoms. The k-meshes have 18 to 27 points.", "The Curie–Weiss temperature is much rougher than an ordering temperature, and can have the wrong sign where couplings compete.", "With the same couplings, quantum spins S would have mean-field and Curie–Weiss temperatures (S + 1)/S times as large as these classical ones.", "For Cr, Mn, Fe and Ni, r²SCAN's couplings are about 1.2 to 2.2 times too strong (judging by Alaei et al., arXiv:2504.15764). Classical spins order too low, which partly hides that in the temperature.", "The remaining notes are on the crystal's structure and ground state.", "Without a U, the gap in r²SCAN+rVV10 of a compound with moments on an open d shell can be several times too narrow.", "r²SCAN+rVV10 can choose the wrong magnetic order, or give one to a crystal that really has none."], "caution": "Some of these results are doubtful; see the notes after them.", "structure": {"cell": {"a": 6.768, "b": 9.286, "c": 9.921, "alpha": 74.83, "beta": 89.73, "gamma": 76.76}, "sites": [["N", "2i", 0.0319, 0.8006, 0.199], ["N", "2i", 0.4138, 0.3769, 0.8531], ["H", "2i", 0.0147, 0.0572, 0.6683], ["H", "2i", 0.0389, 0.2547, 0.4584], ["H", "2i", 0.072, 0.4206, 0.2907], ["H", "2i", 0.0835, 0.6355, 0.0897], ["H", "2i", 0.1004, 0.8387, 0.819], ["H", "2i", 0.2383, 0.0178, 0.4441], ["H", "2i", 0.3086, 0.8829, 0.8403], ["H", "2i", 0.3475, 0.603, 0.8606], ["H", "2i", 0.3709, 0.963, 0.5859], ["H", "2i", 0.3776, 0.3427, 0.9595], ["H", "2i", 0.4031, 0.7015, 0.6099], ["H", "2i", 0.4538, 0.7714, 0.4133], ["H", "2i", 0.4789, 0.1533, 0.8376], ["Mn", "1a", 0, 0, 0], ["C", "2i", 0.0004, 0.8265, 0.3251], ["C", "2i", 0.0081, 0.562, 0.4374], ["C", "2i", 0.0131, 0.287, 0.5554], ["C", "2i", 0.0474, 0.5343, 0.3065], ["C", "2i", 0.0562, 0.6553, 0.1919], ["C", "2i", 0.3922, 0.5271, 0.7939], ["C", "2i", 0.4258, 0.579, 0.6547], ["C", "2i", 0.4668, 0.272, 0.7811], ["C", "2i", 0.4821, 0.4735, 0.5751], ["C", "2i", 0.5019, 0.3173, 0.641], ["O", "2i", 0.1295, 0.1538, 0.2739], ["O", "2i", 0.194, 0.8479, 0.8901], ["O", "2i", 0.2439, 0.0869, 0.0601], ["O", "2i", 0.2798, 0.9337, 0.5283], ["O", "2i", 0.3024, 0.3166, 0.109], ["O", "2i", 0.4892, 0.0644, 0.2443], ["S", "2i", 0.2912, 0.1556, 0.1725]], "relaxed_in": "r²SCAN+rVV10", "starting_structure": "a measured one from the Crystallography Open Database"}, "values": {"curie_temperature_K": null}, "ground_state": {"method": "r²SCAN+rVV10", "program": "dft", "energy_above_hull_meV_per_atom": 169, "magnetic_order": "ferromagnetic", "kind_of_order_is_decided_in_this_method": false}, "notes_on_the_results": {"notes": ["The fit is too poor for any of the figures below to be given as a value. Such a misfit comes from couplings of more than two spins, from orbitals that are filled differently in different orders, or from longer couplings than could be fitted.", "They are fitted to E = −Σ J e·e over pairs of unit vectors, so a positive J favours parallel spins. There are 3 couplings, out to 9.9 Å, which take in those of longer bonds. Of the couplings, 2 are too small to tell from none, and taken as none. The fit misses the energies by 0.06 meV per spin, where those energies span 0.18 meV per spin. The spins are Mn 5.0 μB, by the orders' net moments.", "The chief couplings in meV, each with the first atom's number of such neighbours: Mn–Mn −0.04 (2 at 6.77 Å).", "All of one atom's couplings add up to: Mn −0.08 meV.", "Cooled in UppASD, the model ends in a spiral or canted state, 0.08 meV per spin below this order. In that state the Mn–Mn pairs at 6.77 Å that are parallel in this order have a mean cosine of −1.00. The gain is under twice what the fit misses its own energies by, so it doesn't show which state is really lower.", "In a classical Monte Carlo (UppASD) it is disordered even at a twenty-fifth of the 0.30 K of mean field, so no ordering temperature or magnons are given. Its couplings of over a twentieth of the strongest join the spins only into chains. The Curie–Weiss temperature is −0.30 K.", "The remaining notes are on the crystal's structure and ground state.", "The magnetic order is undecided, since the lowest states are too close to rank with confidence."]}, "run_times": {"this_property": ["r²SCAN+rVV10 single point, 12 runs (130 atoms, spin-polarised): from 36 s (18 k-points) to 1.8 min (24 k-points) on 16 vCPUs (AMD EPYC), summing to 12 min.", "UppASD, classical Heisenberg Monte Carlo temperature scan with the model's ground state (1 spin and 1 coupling per cell, supercells of some thousands of spins): 11 s on 16 vCPUs (Intel Xeon).", "Together these used 3.2 vCPU-hours."]}}